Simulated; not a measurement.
{"formula": "La4SiPS2", "space_group": "P2/m", "property": "electric field gradients and quadrupole couplings", "method": {"name": "r²SCAN+rVV10", "program": "dft", "known_error": "In our tests on 74 crystals, 83 quadrupole couplings of various elements lay typically 10% from the measured ones, and within 25% four times in five, though small ones can be far off."}, "notes": ["The gradients are for atoms at rest. Vzz is the tensor's principal value of largest size. A coupling is the size of eQVzz/h, for the isotope's tabulated quadrupole moment Q (Stone, IAEA, INDC(NDS)-0833, 2021). A site's number counts its element's sites in the structure's order."], "caution": "Some of these results are doubtful; see the notes after them.", "values": {"sites": {"La1": {"Vzz_1e21_V_per_m2": -2.18, "asymmetry": 0.41, "Vzz_axis": "towards a neighbouring Si", "isotope": "139La", "quadrupole_coupling_size_MHz": 10.9, "highest_NQR_line_MHz": 2.29}, "La2": {"Vzz_1e21_V_per_m2": 2.37, "asymmetry": 0.64, "Vzz_axis": "at 15° to its shortest bond (to P)", "isotope": "139La", "quadrupole_coupling_size_MHz": 11.8, "highest_NQR_line_MHz": 2.42}, "Si": {"Vzz_1e21_V_per_m2": 0.23, "asymmetry": 0.85}, "P": {"Vzz_1e21_V_per_m2": 0.7, "asymmetry": 0.44}, "S1": {"Vzz_1e21_V_per_m2": -1.17, "asymmetry": 0.15, "isotope": "33S", "quadrupole_coupling_size_MHz": 1.96, "highest_NQR_line_MHz": 0.984}, "S2": {"Vzz_1e21_V_per_m2": -1.07, "asymmetry": 0.14, "isotope": "33S", "quadrupole_coupling_size_MHz": 1.79, "highest_NQR_line_MHz": 0.897}}}, "structure": {"cell": {"a": 7.355, "b": 4.266, "c": 7.387, "beta": 109.62}, "sites": [["La", "2m", 0.2445, 0, 0.7478], ["La", "2n", 0.2479, 0.5, 0.2505], ["Si", "1a", 0, 0, 0], ["P", "1f", 0, 0.5, 0.5], ["S", "1e", 0.5, 0.5, 0], ["S", "1g", 0.5, 0, 0.5]], "relaxed_in": "r²SCAN+rVV10", "starting_structure": "a calculated one from the Alexandria database"}, "ground_state": {"method": "r²SCAN+rVV10", "program": "dft", "energy_above_hull_meV_per_atom": 24, "magnetic_order": "none"}, "notes_on_the_results": {"notes": ["At Si, P, S1 and S2, a coarser mesh of k-points may change the gradient by up to a quarter, or by 0.04 × 10²¹ V/m² where it is small.", "Where the asymmetry is near 1, Vzz's sign and axis say little."]}, "run_times": {"this_property": ["r²SCAN+rVV10 single point with electric field gradients, 2 runs (8 atoms): 15 s (864 k-points) and 27 s (1,760 k-points) on 16 vCPUs (AMD EPYC)."]}}